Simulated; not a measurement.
{"formula": "Zn3Ga3Al", "space_group": "R-3", "property": "optical response and colour of a metal", "method": {"name": "r²SCAN", "program": "dft", "known_error": "In our tests on 21 metals, its reflectance near 633 nm missed the measured one by 4 percentage points in the median, but by 19 to 28 in copper, TiN and AuAl₂, and in an earlier test by 38 in VN."}, "notes": ["The spectrum is that of independent particles, without local fields or spin–orbit coupling. The free electrons' damping isn't calculated, but taken as 0.1 eV. The transitions between bands are smeared by 0.1 eV, and their lifetimes, which would smooth peaks and dips, are left out.", "A reflectance is a flat surface's at normal incidence, and the colour is that of its mirror reflection in daylight. They and ε are means over polarisations. The film is free-standing and has that mean ε, and the sunlight is AM1.5G. The sphere is far smaller than the wavelength, and a value for a range is a mean over photon energy.", "The lowest plasmon is taken as the first energy at which ε₁ rises through zero with an ε₂ under 2, or under 5 if that zero is sharp. The strongest peak of energy loss can lie far higher. Over 8 eV ε₁ often grazes zero, so the plasmon can be many eV wide, and another zero could have counted. Its energy hasn't been tested against measurement."], "values": {"unscreened_plasma_energy_of_free_electrons_eV": 9.52, "least_unscreened_plasma_energy_over_polarisations_eV": 8.98, "polarisation_of_plasmon_and_onset": "none, as they are those of the mean ε", "lowest_plasmon_eV": 13.73, "interband_onset_eV": null, "reflectance_percent": {"450 nm": 90, "550 nm": 89, "633 nm": 88, "650 nm": 88}, "permittivity_at_633_nm": {"ε1": -50, "ε2": 26}, "interband_ε2": {"0.5 eV": 259, "0.75 eV": 103, "1 eV": 52, "1.25 eV": 38, "1.5 eV": 36, "2 eV": 23, "3 eV": 6.8, "5 eV": 1.1}, "plasmonic_quality_−ε1/ε2_at_633_nm": 2.0, "colour_CIELAB": {"L*": 96, "a*": 0, "b*": -1, "C*": 1}, "sunlight_absorbed_by_an_opaque_piece_percent": 9, "daylight_through_a_10_nm_film_percent": 9, "width_of_hyperbolic_range_eV": 0.0, "absorption_of_a_small_sphere_in_water_um2_per_um3": {"400 to 700 nm": 2.9, "700 to 1350 nm": 0.81}, "mean_interband_ε2_from_800_to_2500_nm": 78}, "structure": {"cell": {"a": 7.428, "c": 13.984}, "sites": [["Zn", "18f", 0.0565, 0.2352, 0.4166], ["Ga", "18f", 0.0379, 0.2374, 0.9152], ["Al", "6c", 0, 0, 0.2529]], "relaxed_in": "r²SCAN", "starting_structure": "a calculated one from the Alexandria database"}, "ground_state": {"method": "r²SCAN", "program": "dft", "energy_above_hull_meV_per_atom": 94, "magnetic_order": "none"}, "notes_on_the_results": {"notes": ["The free electrons' plasma energy is 9.52 eV (9.8 across c and 9.0 along c). With the transitions between bands, the lowest plasmon lies at 13.73 eV, where the mean ε₁ rises through zero and ε₂, with the free electrons' part, is 0.33.", "The mean ε₂ of the transitions between bands is already over 1 at 0.3 eV, the lowest energy that is looked at, so no onset is given. A clear window, in which it stays under 1 just above the plasmon, is looked for only where the plasmon lies under 5 eV.", "The absorption of a small sphere of it in water has no strong, clear peak between 0.5 and 5 eV, but rises to 26 μm² per μm³ by 5 eV. The sphere's plasmon needs ε₁ near −3.5 and a small ε₂."]}, "run_times": {"this_property": ["r²SCAN single point with independent-particle optics (14 atoms, 7×7×7 k-mesh, 147 bands, k·p interpolation between the k-points): 65 s on 16 vCPUs (AMD EPYC)."]}}